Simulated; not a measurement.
{"material": "amorphous Y₀.₇Nb₀.₃O₁.₈ on In₂AsP", "family": "amorphous insulators on silicon, germanium and other cubic channels", "design": {"channel": "In2AsP", "host": "Y", "guest": "Nb", "share": 0.3, "nitrogen": 0}, "what": "one periodic stack of amorphous Y₀.₇Nb₀.₃O₁.₈ and In₂AsP(001), with two interfaces", "formula": "In48Nb15Y35As20O102P20", "method": "A stack is periodic, with two abrupt interfaces on In₂AsP(001), and has no native oxide, interlayer, hydrogen or fixed charge. Both of the channel's faces end in In. The insulator has just enough extra anions to take the electrons of the faces' cut bonds. The channel is an unstrained, ordered cell of eight atoms, and not a random alloy. The insulator was melted and quenched between the faces by the learned potential PET-MAD, with every mass set to 25 u, under restraints that keep the channel whole, its back bonds free of anions, the anions apart and the film unpolarised. Then r²SCAN relaxed it for up to about eight steps at one k-point, with the channel's inner planes held, and lined up the two sides by the potentials at their atoms. The insulator's edges are medians over 6 cells of the glass alone, which PET-MAD quenched and r²SCAN relaxed. They are from PBE0 with 1/ε∞ of exact exchange, in one snapshot of PET-MAD's zero-point and 300 K vibrations. The channel's edges are HSE06's at r²SCAN's lattice, with the valence edge raised as spin–orbit coupling raises r²SCAN's. The code is our DFT code, but for the channel's lattice and spin–orbit shift and the glass's ε∞, which are VASP's.", "check_against_measurements": {"summary": "This method failed its check, against internal photoemission from one group on 12 channels and photoemission from seven groups on silicon. Between channels, a change in the insulator's conduction edge over the channel's valence edge was 0.68 eV off (root mean square), where 0.5 was allowed and predicting no change gives 0.70. A change of insulator was 0.69 eV off for electrons, against 0.64, and 0.87 for holes, against 0.92. Without silica, both were about twice as far off as predicting no change. Against internal photoemission, the conduction edges of insulators other than silica lay 0.5 eV too low on silicon, on average, and 0.5 eV too high on germanium. Barriers for holes were 0.7 eV too high on average, and Al₂O₃'s and HfO₂'s on silicon 0.9 to 2.3 eV too high. Nine of the alloy channels weren't compared, SiGe among them. The channel's gap, which the barrier for electrons subtracts, is unchecked, as are the density, the permittivity and the bonds.", "properties": {}}, "caveats": ["The potential feels no long-range field, and it sets where the ions near the interface end up, and so the interface's dipole. Melting eight pairs again in r²SCAN moved their mean barriers by up to 0.7 eV, and the standard errors leave that out.", "A stack has a gap if r²SCAN gives it over 0.3 eV at its one k-point. The others are averaged in, and the mean is unsound if they are the majority.", "By our own rule, a cell is partly crystallised if its cations' strongest Bragg peak is over half a perfect crystal's. Glassy ones have 0.15 to 0.4 of it, and some lie between.", "The hybrid's gaps of these glasses can miss those of real films by about 2 eV either way. Silica's is 9.9 eV against a measured 8.9 (Afanas'ev and Stesmans, 2000)."], "this_stack": {"electron_barrier_ev": 2.564, "hole_barrier_ev": 2.108, "r2scan_gap_at_one_k_point_ev": 1.428}, "mean_of_all_stacks": {"electron_barrier_ev": 2.552, "hole_barrier_ev": 2.122, "percent_with_a_gap": 100.0}, "partly_crystallised": false, "strongest_bragg_peak_of_the_cations": 0.184, "mean_atom_of_the_channel_faces": {"bonds_to_insulator_anions": 2.25, "bonds_to_insulator_cations": 0.188, "bonds_along_the_face": 0.0, "share_with_under_four_bonds": 0.0}, "largest_force_left_ev_angstrom": 0.062, "quench_ps": 13.8, "structure_from_learned_potential": {"lattice_angstrom": [[12.012, 0.0, 0.0], [0.0, 12.012, 0.0], [0.0, 0.0, 33.143]], "sites_fractional": [["In", 0.9913, 0.9748, 0.4435], ["In", 0.198, 0.3051, 0.4789], ["In", 0.0365, 0.5266, 0.4555], ["In", 0.2569, 0.739, 0.4599], ["In", 0.4695, 0.9715, 0.4504], ["In", 0.743, 0.248, 0.4553], ["In", 0.4705, 0.4571, 0.4495], ["In", 0.7549, 0.7767, 0.4568], ["P", 0.1309, 0.3791, 0.4089], ["As", 0.3558, 0.1334, 0.4165], ["P", 0.1343, 0.8604, 0.4071], ["As", 0.377, 0.6207, 0.4089], ["P", 0.619, 0.3618, 0.4073], ["As", 0.8728, 0.1282, 0.4081], ["P", 0.6195, 0.87, 0.4072], ["As", 0.8711, 0.624, 0.4145], ["In", 0.0074, 0.2535, 0.3635], ["In", 0.2484, 0.0029, 0.3646], ["In", 0.0005, 0.7444, 0.3636], ["In", 0.2474, 0.5003, 0.3618], ["In", 0.492, 0.2333, 0.364], ["In", 0.7422, 0.9999, 0.3627], ["In", 0.5035, 0.7456, 0.3614], ["In", 0.7439, 0.4991, 0.3648], ["P", 0.125, 0.125, 0.3171], ["As", 0.375, 0.375, 0.3171], ["P", 0.125, 0.625, 0.3171], ["As", 0.375, 0.875, 0.3171], ["P", 0.625, 0.125, 0.3171], ["As", 0.875, 0.375, 0.3171], ["P", 0.625, 0.625, 0.3171], ["As", 0.875, 0.875, 0.3171], ["In", 0.004, 0.0, 0.2718], ["In", 0.246, 0.25, 0.2718], ["In", 0.004, 0.5, 0.2718], ["In", 0.246, 0.75, 0.2718], ["In", 0.504, 0.0, 0.2718], ["In", 0.746, 0.25, 0.2718], ["In", 0.504, 0.5, 0.2718], ["In", 0.746, 0.75, 0.2718], ["P", 0.125, 0.375, 0.2265], ["As", 0.375, 0.125, 0.2265], ["P", 0.125, 0.875, 0.2265], ["As", 0.375, 0.625, 0.2265], ["P", 0.625, 0.375, 0.2265], ["As", 0.875, 0.125, 0.2265], ["P", 0.625, 0.875, 0.2265], ["As", 0.875, 0.625, 0.2265], ["In", 0.004, 0.25, 0.1812], ["In", 0.246, 0.0, 0.1812], ["In", 0.004, 0.75, 0.1812], ["In", 0.246, 0.5, 0.1812], ["In", 0.504, 0.25, 0.1812], ["In", 0.746, 0.0, 0.1812], ["In", 0.504, 0.75, 0.1812], ["In", 0.746, 0.5, 0.1812], ["P", 0.125, 0.125, 0.1359], ["As", 0.375, 0.375, 0.1359], ["P", 0.125, 0.625, 0.1359], ["As", 0.375, 0.875, 0.1359], ["P", 0.625, 0.125, 0.1359], ["As", 0.875, 0.375, 0.1359], ["P", 0.625, 0.625, 0.1359], ["As", 0.875, 0.875, 0.1359], ["In", 0.0011, 0.0047, 0.0887], ["In", 0.2469, 0.2496, 0.0907], ["In", 0.9926, 0.5111, 0.0895], ["In", 0.2406, 0.754, 0.0915], ["In", 0.499, 0.0071, 0.0933], ["In", 0.7448, 0.2553, 0.0889], ["In", 0.4996, 0.5036, 0.0904], ["In", 0.7457, 0.7554, 0.0911], ["P", 0.1261, 0.3837, 0.0482], ["As", 0.3772, 0.1254, 0.0451], ["P", 0.1248, 0.879, 0.0439], ["As", 0.3698, 0.6325, 0.0468], ["P", 0.6282, 0.3921, 0.0444], ["As", 0.8722, 0.13, 0.0399], ["P", 0.6361, 0.9014, 0.0491], ["As", 0.8622, 0.6388, 0.0403], ["In", 0.9825, 0.2903, 0.0045], ["In", 0.2731, 0.9754, 0.0008], ["In", 0.0123, 0.7482, 0.9981], ["In", 0.2219, 0.5194, 0.0022], ["In", 0.5186, 0.2497, 0.005], ["In", 0.7201, 0.0305, 0.9933], ["In", 0.5117, 0.774, 0.0134], ["In", 0.7076, 0.5412, 0.993], ["O", 0.9197, 0.7651, 0.7328], ["O", 0.783, 0.333, 0.5071], ["O", 0.3861, 0.8557, 0.9761], ["O", 0.2657, 0.7434, 0.8992], ["O", 0.8334, 0.6745, 0.8], ["O", 0.6155, 0.942, 0.8217], ["O", 0.8179, 0.3683, 0.6852], ["O", 0.3101, 0.5206, 0.9492], ["O", 0.9128, 0.3381, 0.8203], ["O", 0.0534, 0.3164, 0.6607], ["Y", 0.4063, 0.7178, 0.8456], ["Y", 0.3954, 0.6874, 0.9399], ["O", 0.5455, 0.86, 0.5844], ["O", 0.5897, 0.6816, 0.8448], ["Y", 0.626, 0.5363, 0.8828], ["O", 0.8034, 0.904, 0.7765], ["O", 0.7688, 0.5061, 0.568], ["O", 0.8682, 0.5729, 0.6886], ["Y", 0.4245, 0.521, 0.6296], ["Nb", 0.8212, 0.2245, 0.7041], ["Nb", 0.7437, 0.3671, 0.8043], ["O", 0.5438, 0.3661, 0.8979], ["O", 0.0594, 0.2315, 0.8561], ["O", 0.2692, 0.9847, 0.5858], ["O", 0.625, 0.1376, 0.4818], ["O", 0.6872, 0.6784, 0.7365], ["O", 0.8227, 0.298, 0.9033], ["O", 0.5193, 0.0539, 0.8944], ["Y", 0.62, 0.0278, 0.6926], ["O", 0.0937, 0.8557, 0.5505], ["O", 0.9835, 0.0438, 0.5937], ["Y", 0.7447, 0.4965, 0.64], ["Y", 0.9269, 0.4077, 0.5449], ["O", 0.5554, 0.0997, 0.7606], ["O", 0.9515, 0.2483, 0.7331], ["Nb", 0.9012, 0.1874, 0.8656], ["O", 0.2706, 0.6321, 0.8119], ["O", 0.754, 0.5113, 0.9327], ["O", 0.1221, 0.075, 0.6535], ["Y", 0.9339, 0.948, 0.5375], ["O", 0.2319, 0.0643, 0.8672], ["O", 0.7487, 0.0119, 0.5546], ["O", 0.2496, 0.1775, 0.5153], ["O", 0.7757, 0.078, 0.8797], ["O", 0.1308, 0.7231, 0.6182], ["O", 0.9771, 0.5193, 0.897], ["Nb", 0.0459, 0.1868, 0.6245], ["Y", 0.562, 0.2716, 0.6319], ["O", 0.145, 0.0698, 0.7863], ["O", 0.853, 0.8053, 0.5712], ["Y", 0.3623, 0.9615, 0.9045], ["O", 0.1158, 0.6275, 0.9733], ["O", 0.262, 0.1745, 0.7087], ["O", 0.9438, 0.2597, 0.5836], ["O", 0.7198, 0.6781, 0.6093], ["Y", 0.6612, 0.7705, 0.796], ["O", 0.6367, 0.2157, 0.6896], ["O", 0.3365, 0.4127, 0.4933], ["O", 0.9939, 0.9777, 0.7157], ["O", 0.6422, 0.0495, 0.6283], ["Y", 0.6428, 0.3799, 0.5462], ["Nb", 0.8605, 0.9126, 0.721], ["O", 0.2021, 0.8551, 0.6768], ["O", 0.4551, 0.0708, 0.5481], ["O", 0.3245, 0.8972, 0.8356], ["Y", 0.1532, 0.1908, 0.91], ["O", 0.144, 0.3573, 0.7455], ["O", 0.8784, 0.1564, 0.6563], ["O", 0.6037, 0.4099, 0.788], ["O", 0.2467, 0.0563, 0.9475], ["O", 0.7221, 0.3317, 0.609], ["O", 0.6824, 0.7127, 0.5145], ["O", 0.778, 0.0621, 0.7272], ["O", 0.7418, 0.2547, 0.7594], ["Y", 0.1477, 0.4314, 0.6202], ["O", 0.2851, 0.3231, 0.8948], ["Y", 0.4508, 0.9737, 0.7918], ["Nb", 0.8284, 0.6288, 0.74], ["Nb", 0.7853, 0.6655, 0.5554], ["O", 0.3253, 0.9487, 0.7458], ["O", 0.8766, 0.422, 0.9864], ["Nb", 0.6058, 0.0636, 0.5302], ["O", 0.1313, 0.6456, 0.4871], ["O", 0.2219, 0.6973, 0.7315], ["O", 0.1705, 0.2521, 0.5972], ["Y", 0.4394, 0.9877, 0.6143], ["Y", 0.7909, 0.16, 0.5966], ["O", 0.7044, 0.2399, 0.8366], ["O", 0.0283, 0.3198, 0.9441], ["Y", 0.3435, 0.2216, 0.571], ["O", 0.3597, 0.6557, 0.5107], ["Y", 0.7109, 0.8727, 0.6109], ["O", 0.6329, 0.1653, 0.9686], ["O", 0.2787, 0.5097, 0.5781], ["O", 0.9152, 0.6227, 0.5267], ["O", 0.5701, 0.9227, 0.5006], ["Y", 0.9353, 0.5317, 0.8257], ["O", 0.1204, 0.8355, 0.7892], ["O", 0.1169, 0.5497, 0.6758], ["O", 0.5711, 0.6484, 0.9735], ["O", 0.0485, 0.925, 0.8576], ["O", 0.4806, 0.9174, 0.6763], ["Y", 0.9054, 0.9386, 0.9095], ["Y", 0.1766, 0.0126, 0.7165], ["Nb", 0.2659, 0.3239, 0.711], ["O", 0.0583, 0.4004, 0.4997], ["O", 0.9764, 0.1096, 0.909], ["Y", 0.504, 0.771, 0.5314], ["Nb", 0.1743, 0.9668, 0.8278], ["Y", 0.5572, 0.2777, 0.7452], ["O", 0.3918, 0.349, 0.7397], ["O", 0.7483, 0.9304, 0.9453], ["Nb", 0.1892, 0.6892, 0.6696], ["O", 0.4812, 0.817, 0.8986], ["O", 0.4197, 0.1636, 0.626], ["Nb", 0.3938, 0.4072, 0.9176], ["Nb", 0.391, 0.5214, 0.5369], ["O", 0.3428, 0.8775, 0.487], ["O", 0.0291, 0.514, 0.5841], ["O", 0.0002, 0.8034, 0.939], ["O", 0.7596, 0.8907, 0.6771], ["O", 0.4851, 0.6059, 0.5728], ["Y", 0.9896, 0.4333, 0.7118], ["Y", 0.0473, 0.2325, 0.7896], ["O", 0.4598, 0.3731, 0.5788], ["O", 0.3408, 0.6648, 0.6625], ["O", 0.8137, 0.8458, 0.8643], ["O", 0.627, 0.1998, 0.5622], ["O", 0.9078, 0.1149, 0.8144], ["Y", 0.0991, 0.678, 0.9058], ["O", 0.5721, 0.454, 0.6547], ["O", 0.4407, 0.5611, 0.8914], ["O", 0.302, 0.4006, 0.6608], ["Y", 0.0824, 0.667, 0.5519], ["O", 0.7613, 0.4821, 0.8448], ["Nb", 0.8959, 0.4186, 0.9289], ["Y", 0.6341, 0.1981, 0.9004], ["Y", 0.6424, 0.909, 0.8874], ["O", 0.0437, 0.5678, 0.7679], ["Y", 0.2226, 0.9937, 0.5208], ["Y", 0.388, 0.8071, 0.7161], ["Y", 0.9352, 0.8216, 0.8164], ["Nb", 0.1509, 0.6772, 0.7831], ["O", 0.8715, 0.8858, 0.4779], ["O", 0.0572, 0.0305, 0.4969], ["O", 0.5362, 0.4858, 0.5071], ["O", 0.841, 0.4775, 0.7638], ["O", 0.0477, 0.6768, 0.8388], ["O", 0.4173, 0.3317, 0.9655], ["Y", 0.1239, 0.9187, 0.6147], ["O", 0.4839, 0.8, 0.7743], ["Y", 0.7303, 0.0775, 0.7954]]}, "structure_after_r2scan": {"lattice_angstrom": [[12.012, 0.0, 0.0], [0.0, 12.012, 0.0], [0.0, 0.0, 33.143]], "sites_fractional": [["In", 0.9932, 0.9717, 0.4416], ["In", 0.201, 0.2979, 0.4769], ["In", 0.0279, 0.5265, 0.4602], ["In", 0.2565, 0.7309, 0.4612], ["In", 0.4724, 0.9661, 0.4501], ["In", 0.7402, 0.2368, 0.4536], ["In", 0.4733, 0.4534, 0.4478], ["In", 0.7515, 0.7792, 0.4551], ["P", 0.1257, 0.382, 0.4094], ["As", 0.357, 0.1294, 0.4168], ["P", 0.1363, 0.8553, 0.4065], ["As", 0.3776, 0.6179, 0.4088], ["P", 0.6203, 0.3571, 0.406], ["As", 0.8757, 0.1258, 0.4067], ["P", 0.6188, 0.8706, 0.4048], ["As", 0.8694, 0.6231, 0.4145], ["In", 0.0087, 0.2551, 0.3634], ["In", 0.2477, 0.0015, 0.3649], ["In", 0.9987, 0.7417, 0.3639], ["In", 0.2452, 0.4986, 0.3623], ["In", 0.4897, 0.2308, 0.3638], ["In", 0.7431, 0.0003, 0.362], ["In", 0.5011, 0.7436, 0.3611], ["In", 0.7446, 0.4988, 0.365], ["P", 0.125, 0.125, 0.3171], ["As", 0.375, 0.375, 0.3171], ["P", 0.125, 0.625, 0.3171], ["As", 0.375, 0.875, 0.3171], ["P", 0.625, 0.125, 0.3171], ["As", 0.875, 0.375, 0.3171], ["P", 0.625, 0.625, 0.3171], ["As", 0.875, 0.875, 0.3171], ["In", 0.004, 0.0, 0.2718], ["In", 0.246, 0.25, 0.2718], ["In", 0.004, 0.5, 0.2718], ["In", 0.246, 0.75, 0.2718], ["In", 0.504, 0.0, 0.2718], ["In", 0.746, 0.25, 0.2718], ["In", 0.504, 0.5, 0.2718], ["In", 0.746, 0.75, 0.2718], ["P", 0.125, 0.375, 0.2265], ["As", 0.375, 0.125, 0.2265], ["P", 0.125, 0.875, 0.2265], ["As", 0.375, 0.625, 0.2265], ["P", 0.625, 0.375, 0.2265], ["As", 0.875, 0.125, 0.2265], ["P", 0.625, 0.875, 0.2265], ["As", 0.875, 0.625, 0.2265], ["In", 0.004, 0.25, 0.1812], ["In", 0.246, 0.0, 0.1812], ["In", 0.004, 0.75, 0.1812], ["In", 0.246, 0.5, 0.1812], ["In", 0.504, 0.25, 0.1812], ["In", 0.746, 0.0, 0.1812], ["In", 0.504, 0.75, 0.1812], ["In", 0.746, 0.5, 0.1812], ["P", 0.125, 0.125, 0.1359], ["As", 0.375, 0.375, 0.1359], ["P", 0.125, 0.625, 0.1359], ["As", 0.375, 0.875, 0.1359], ["P", 0.625, 0.125, 0.1359], ["As", 0.875, 0.375, 0.1359], ["P", 0.625, 0.625, 0.1359], ["As", 0.875, 0.875, 0.1359], ["In", 0.002, 0.0031, 0.0885], ["In", 0.2489, 0.2472, 0.0905], ["In", 0.9936, 0.5098, 0.0891], ["In", 0.2422, 0.7525, 0.0911], ["In", 0.4994, 0.0061, 0.0926], ["In", 0.7461, 0.2533, 0.0884], ["In", 0.5009, 0.5018, 0.09], ["In", 0.748, 0.7526, 0.0904], ["P", 0.1261, 0.3807, 0.0476], ["As", 0.3766, 0.122, 0.0434], ["P", 0.1257, 0.8765, 0.043], ["As", 0.3701, 0.6297, 0.046], ["P", 0.6292, 0.3896, 0.0432], ["As", 0.8725, 0.1262, 0.0389], ["P", 0.6356, 0.8975, 0.0483], ["As", 0.8639, 0.635, 0.039], ["In", 0.9814, 0.2887, 0.0038], ["In", 0.2745, 0.9697, 0.9989], ["In", 0.0162, 0.7434, 0.9966], ["In", 0.2233, 0.515, 0.0014], ["In", 0.5231, 0.2431, 0.0042], ["In", 0.7214, 0.0227, 0.9922], ["In", 0.5112, 0.7705, 0.0117], ["In", 0.7097, 0.5366, 0.991], ["O", 0.9205, 0.7531, 0.7297], ["O", 0.7839, 0.3205, 0.5049], ["O", 0.3866, 0.8501, 0.9732], ["O", 0.2663, 0.7231, 0.896], ["O", 0.8347, 0.6639, 0.7978], ["O", 0.6173, 0.9286, 0.8201], ["O", 0.819, 0.3562, 0.6829], ["O", 0.3191, 0.5072, 0.9502], ["O", 0.9144, 0.3262, 0.8193], ["O", 0.0546, 0.3088, 0.6593], ["Y", 0.4041, 0.7026, 0.8446], ["Y", 0.3959, 0.6768, 0.9386], ["O", 0.5516, 0.8475, 0.5823], ["O", 0.5874, 0.6676, 0.8417], ["Y", 0.6252, 0.5235, 0.8803], ["O", 0.8057, 0.8922, 0.7743], ["O", 0.768, 0.4901, 0.566], ["O", 0.8681, 0.5603, 0.687], ["Y", 0.4256, 0.5056, 0.6277], ["Nb", 0.8214, 0.2134, 0.7031], ["Nb", 0.7452, 0.3579, 0.8018], ["O", 0.5441, 0.3544, 0.8937], ["O", 0.0605, 0.2212, 0.8536], ["O", 0.2745, 0.9887, 0.5837], ["O", 0.6279, 0.1168, 0.4785], ["O", 0.6892, 0.6677, 0.7339], ["O", 0.8231, 0.2903, 0.9021], ["O", 0.5217, 0.0445, 0.8924], ["Y", 0.6228, 0.0138, 0.691], ["O", 0.1056, 0.8552, 0.5485], ["O", 0.9819, 0.031, 0.593], ["Y", 0.7491, 0.4818, 0.6374], ["Y", 0.9279, 0.3926, 0.5426], ["O", 0.5585, 0.0841, 0.7586], ["O", 0.9515, 0.2395, 0.7321], ["Nb", 0.8992, 0.1808, 0.8622], ["O", 0.2717, 0.6227, 0.8065], ["O", 0.7523, 0.5042, 0.9306], ["O", 0.1237, 0.0674, 0.6521], ["Y", 0.9415, 0.9372, 0.5356], ["O", 0.2341, 0.0564, 0.8645], ["O", 0.7547, 0.9867, 0.5543], ["O", 0.2556, 0.171, 0.5135], ["O", 0.7762, 0.0673, 0.8771], ["O", 0.1252, 0.7194, 0.6171], ["O", 0.9758, 0.5114, 0.8949], ["Nb", 0.045, 0.1784, 0.624], ["Y", 0.566, 0.2594, 0.6307], ["O", 0.1458, 0.0577, 0.7842], ["O", 0.8882, 0.7686, 0.5637], ["Y", 0.365, 0.9542, 0.9028], ["O", 0.1211, 0.6239, 0.971], ["O", 0.2659, 0.1637, 0.7068], ["O", 0.9456, 0.246, 0.5821], ["O", 0.7296, 0.6706, 0.6035], ["Y", 0.6612, 0.7585, 0.7942], ["O", 0.6395, 0.2024, 0.6884], ["O", 0.3385, 0.4073, 0.4898], ["O", 0.9979, 0.963, 0.7121], ["O", 0.6457, 0.0355, 0.6265], ["Y", 0.6432, 0.3635, 0.5446], ["Nb", 0.8637, 0.9011, 0.7185], ["O", 0.213, 0.8493, 0.6734], ["O", 0.4639, 0.0562, 0.5458], ["O", 0.3243, 0.8848, 0.8338], ["Y", 0.1509, 0.1811, 0.908], ["O", 0.1468, 0.3465, 0.7434], ["O", 0.8821, 0.147, 0.6553], ["O", 0.6002, 0.3905, 0.7889], ["O", 0.2454, 0.045, 0.9447], ["O", 0.7253, 0.3153, 0.6068], ["O", 0.6864, 0.7022, 0.512], ["O", 0.7814, 0.05, 0.7251], ["O", 0.7416, 0.2424, 0.7578], ["Y", 0.1463, 0.424, 0.6176], ["O", 0.283, 0.3156, 0.8931], ["Y", 0.453, 0.9594, 0.7903], ["Nb", 0.8295, 0.6179, 0.7381], ["Nb", 0.7896, 0.6445, 0.5502], ["O", 0.3287, 0.9389, 0.7437], ["O", 0.874, 0.4172, 0.9848], ["Nb", 0.6119, 0.0453, 0.5282], ["O", 0.1257, 0.6477, 0.4892], ["O", 0.2133, 0.6917, 0.7279], ["O", 0.1693, 0.2433, 0.596], ["Y", 0.4455, 0.975, 0.6127], ["Y", 0.7958, 0.1421, 0.5952], ["O", 0.7169, 0.2283, 0.8355], ["O", 0.0273, 0.3141, 0.9428], ["Y", 0.34, 0.2056, 0.5719], ["O", 0.3626, 0.6447, 0.5095], ["Y", 0.7167, 0.8595, 0.608], ["O", 0.6354, 0.1576, 0.9672], ["O", 0.284, 0.488, 0.5765], ["O", 0.911, 0.5864, 0.5177], ["O", 0.5774, 0.9039, 0.4979], ["Y", 0.936, 0.5203, 0.824], ["O", 0.1202, 0.8263, 0.7872], ["O", 0.1179, 0.5408, 0.6728], ["O", 0.5719, 0.645, 0.9722], ["O", 0.0516, 0.9123, 0.8567], ["O", 0.4854, 0.903, 0.6737], ["Y", 0.9053, 0.9328, 0.9082], ["Y", 0.1802, 0.0021, 0.7149], ["Nb", 0.2681, 0.3133, 0.7087], ["O", 0.062, 0.3897, 0.4993], ["O", 0.975, 0.1035, 0.9065], ["Y", 0.5077, 0.7561, 0.53], ["Nb", 0.1758, 0.956, 0.8264], ["Y", 0.5568, 0.2618, 0.7442], ["O", 0.3963, 0.3403, 0.7359], ["O", 0.7476, 0.924, 0.9436], ["Nb", 0.1895, 0.6807, 0.6674], ["O", 0.4803, 0.8066, 0.8962], ["O", 0.4262, 0.1491, 0.6253], ["Nb", 0.3949, 0.3949, 0.9158], ["Nb", 0.392, 0.5083, 0.5349], ["O", 0.346, 0.8704, 0.4858], ["O", 0.0223, 0.5072, 0.583], ["O", 0.0001, 0.7971, 0.9374], ["O", 0.7654, 0.8787, 0.6739], ["O", 0.4873, 0.5911, 0.5713], ["Y", 0.9918, 0.4229, 0.7103], ["Y", 0.051, 0.2206, 0.7879], ["O", 0.4649, 0.3531, 0.5773], ["O", 0.3396, 0.651, 0.6591], ["O", 0.8149, 0.8361, 0.863], ["O", 0.6403, 0.1812, 0.5579], ["O", 0.91, 0.1029, 0.8121], ["Y", 0.0966, 0.671, 0.904], ["O", 0.577, 0.4419, 0.6513], ["O", 0.4412, 0.5505, 0.8899], ["O", 0.3014, 0.3874, 0.6581], ["Y", 0.0594, 0.6702, 0.5526], ["O", 0.7621, 0.4728, 0.842], ["Nb", 0.8953, 0.411, 0.9274], ["Y", 0.6361, 0.1885, 0.8994], ["Y", 0.6428, 0.8989, 0.8861], ["O", 0.0404, 0.5576, 0.7647], ["Y", 0.2252, 0.987, 0.5187], ["Y", 0.3884, 0.7969, 0.7132], ["Y", 0.9348, 0.8123, 0.8153], ["Nb", 0.1477, 0.668, 0.7808], ["O", 0.8734, 0.8826, 0.4757], ["O", 0.0583, 0.026, 0.4955], ["O", 0.5389, 0.4729, 0.5057], ["O", 0.838, 0.4641, 0.7623], ["O", 0.0491, 0.6657, 0.8357], ["O", 0.4226, 0.311, 0.9613], ["Y", 0.131, 0.9142, 0.6131], ["O", 0.4879, 0.7907, 0.7702], ["Y", 0.7323, 0.0638, 0.7943]]}, "definitions": "The barrier for holes is the channel's valence edge less the insulator's, and that for electrons is the insulator's conduction edge less the channel's. By our own rule, the glass's valence edge passes over one filled level for every 20 anions, which in oxides usually puts it 0.2 to 0.7 eV under the highest, and with nitrogen can put it further. Its conduction edge passes over up to as many empty levels that are spread over fewer than ten atoms.", "run_times": ["r²SCAN and HSE06 on the channel's crystal in our DFT code (8 atoms): 118 s on 16 vCPUs (AMD EPYC).", "melt, quench and vibrations of the glass with PET-MAD, 6 runs (101 atoms): 1,978 to 2,831 s each on 4 vCPUs (AMD EPYC).", "r²SCAN relaxation of the glass in our DFT code, 6 runs (101 atoms): 98 to 548 s each on 16 vCPUs (AMD EPYC, Intel Xeon).", "levels of the glass in our DFT code, once with HSE06 and twice with dielectric-dependent PBE0, 6 runs (101 atoms): 215 to 420 s each on 16 vCPUs (AMD EPYC, Intel Xeon).", "melt and quench of the insulator on the channel with PET-MAD, 10 runs (240 atoms): 745 to 1,573 s each on 16 vCPUs (AMD EPYC, Intel Xeon).", "r²SCAN relaxation of the stack in our DFT code, 10 runs (240 atoms): 264 to 1,631 s each on 16 vCPUs (AMD EPYC, Intel Xeon)."]}